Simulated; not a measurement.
{"formula": "YbHg2", "space_group": "P6/mmm", "property": "relaxed structure and formation energy", "method": {"name": "r²SCAN", "program": "our DFT code", "known_error": "On alloys and other crystals with few anions or none in our tests, it missed measured formation enthalpies by 0.05 eV per atom and volumes by 1.5% on average."}, "notes": ["The hull is built from a list of measured and predicted phases of these elements, in the same method. Most of those were relaxed by a learned potential and then loosely by DFT, which in a few left the potential's cell as it was.", "The states at the Fermi level are averaged over about 0.1 eV.", "The formation energy is relative to fcc Yb and solid Hg.", "r²SCAN binds trivalent Yb too weakly, by about 0.6 eV for each Yb atom beyond its usual error, and divalent YbCl₂ by 0.4, in our tests against measurement. It also puts Yb's filled 4f levels too high, which narrows the gap of a compound of divalent Yb or closes it."], "caution": "Some of these results are doubtful; see the notes after them.", "structure": {"cell": {"a": 4.908, "c": 3.496}, "sites": [["Yb", "1a", 0, 0, 0], ["Hg", "2d", "1/3", "2/3", 0.5]], "relaxed_in": "r²SCAN", "before_relaxation": {"source": "a measured one from the Crystallography Open Database", "space_group": "P-3m1", "cell": {"a": 4.896, "c": 3.534}, "sites": [["Yb", "1a", 0, 0, 0], ["Hg", "2d", "1/3", "2/3", 0.46]]}}, "values": {"formation_energy_eV_per_atom": -0.519, "energy_above_hull_meV_per_atom": 0, "cohesive_energy_eV_per_atom": 1.5, "band_gap_eV": 0.0, "states_at_fermi_level_per_eV_per_atom": 0.73, "unenhanced_sommerfeld_coefficient_mJ_per_K2_per_mol_of_atoms": 1.72, "density_g_per_cm3": 13.08, "volume_Å3_per_atom": 24.31, "magnetic_order": "none", "formation_energy_with_spin_orbit_eV_per_atom": -0.591, "band_gap_with_spin_orbit_eV": 0.0, "states_at_fermi_level_with_spin_orbit_per_eV_per_atom": null, "dimensions_of_bonding": 3, "is_polar": false, "nearest_neighbours_Å": {"Hg–Hg": 2.83, "Yb–Hg": 3.33}, "neighbours": {"Yb": "12 Hg at 3.33 Å and 2 Yb at 3.50 Å", "Hg": "5 Hg (3 at 2.83 and 2 at 3.50 Å) and 6 Yb at 3.33 Å"}, "lowest_mixture_of_other_formulas": [{"formula": "YbHg3", "space_group": "P6_3/mmc", "share_of_atoms": 0.667, "formation_energy_eV_per_atom": -0.44, "structure_is_from": "the Materials Project"}, {"formula": "YbHg", "space_group": "Pm-3m", "share_of_atoms": 0.333, "formation_energy_eV_per_atom": -0.648, "structure_is_from": "the Materials Project"}], "energy_above_that_mixture_meV_per_atom": -10}, "measured": ["Measured at an unlisted temperature, in space group P-3m1: a = 4.896 Å and c = 3.534 Å (Iandelli and Palenzona, Journal of the Less-Common Metals 15, 273, 1968; COD 1523875). The relaxed volume is 0.6% smaller. The relaxed crystal is more symmetric than the measured one: its cell's shape differs by strains of up to 0.9%, and its atoms are displaced by up to 0.14 Å.", "Measured on YbHg2 (P-3m1): volume 24.45 Å³/atom (diffraction)."], "notes_on_the_results": {"notes": ["DFT reaches this structure both by itself and after a learned potential has taken the relaxation's first steps. No distortion of lower symmetry was looked for, except any that an order of spins or orbitals brings, so the crystal may be unstable against one.", "The values with spin–orbit coupling rest on a further run, with no atom moved. All the others leave it out. In our tests on six compounds, our DFT code and VASP differed by 0.01 eV per atom on average in the coupling's effect on the formation energy. The states vary steeply with energy near the Fermi level, so their average can be far from the density at that level itself.", "The crystal's relaxation began in space group P-3m1 with 3 atoms in the primitive cell, and ended within 0.03 Å of the higher symmetry of space group P6/mmm.", "Another structure of this formula, one built by analogy with a form of SrHg₂, in space group Imma, lies 1 meV per atom above the crystal, which counts as a tie, and has nearly the same volume.", "The relaxed crystal is itself among the listed phases, one from the Materials Project, and the Materials Project or the COD lists a sample in its space group.", "No lower state came from starting with parallel or opposed spins."]}, "run_times": {"relaxation_and_ground_state": ["Our DFT code, r²SCAN single point, 10 runs: from 7 s (3 atoms, 490 k-points, light settings) to 85 s (6 atoms, 288 k-points, spin-polarised, light settings) on 4 vCPUs (AMD EPYC), summing to 4.7 min.", "Our DFT code, r²SCAN relaxation, 3 runs (3 atoms): from 13 s (576 k-points, 2 steps) to 44 s (576 k-points, 9 steps) on 4 vCPUs (AMD EPYC), summing to 72 s.", "Our DFT code, r²SCAN relaxation (3 atoms, 3,648 k-points, 4 steps): 30 s on 16 vCPUs (AMD EPYC).", "Our DFT code, r²SCAN single point with band energies (3 atoms, 704 k-points, bands at 326 k-points): 29 s on 4 vCPUs (AMD EPYC).", "Our DFT code, r²SCAN single point with density of states (3 atoms, 2,499 k-points): 47 s on 4 vCPUs (AMD EPYC).", "Our DFT code, r²SCAN+SOC single point with density of states (3 atoms, 2,499 k-points): 64 s on 16 vCPUs (AMD EPYC).", "Together these used 54 vCPU-minutes."]}}